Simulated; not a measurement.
{"formula": "Ba3Zn8Al3", "space_group": "Immm", "property": "orbital make-up of the electronic states", "method": {"name": "r²SCAN, with Löwdin's projections of the states", "program": "our DFT code", "known_error": "In our tests on 61 crystals, our DFT code and VASP agreed within 0.05 eV on a centre and 1 point on a share nine times in ten, but another choice of orbitals often changes a share by 10 to 60% of itself, and typically moves a centre by 0.1 eV, or by 0.3 for an early metal's d and 0.7 for a metal's p."}, "notes": ["Our DFT code projects the states on free atoms' orbitals, made orthogonal by Löwdin's method, and our own script averages over energy, so counts and shares are approximate.", "A shell's centre is the mean energy of the middle 80% of its filled states, over all its element's atoms, and its marks are the means around their 10% and 90% points. Its count includes its share of the bonds, so a formally empty shell has one too.", "In our tests against measurement (in arXiv:1505.05245 and arXiv:2007.11150), r²SCAN put the d states of Zn and Cd 1.6 to 3.2 eV too high.", "Energies are from the Fermi level, and states are counted down to −17 eV. A shell may have gaps between its marks, so its centre is a mean and needn't be a level. Weight in a distant band can pull a mark far out, and the centre too.", "Densities of states are of both spins, and are converged to about 5%, except beside narrow peaks and in dips. Those at the Fermi level are averaged over about 0.1 eV, so beside a steep edge they take in its tail.", "The rest of the states lies in shells that aren't named, such as most elements' outer s, or in no orbital, as between the atoms. Most metals' empty p shells aren't projected on, so their neighbours' counts and shares take in part of that weight.", "The empty d shell of Ba is projected on for the shares, and not for the counts.", "The d shell of Ba is wide enough to take in part of the neighbours' states, so its weight at the Fermi level can be too high.", "These states are calculated without spin–orbit coupling, which would split Ba 5p."], "caution": "The crystal's structure or ground state is in some doubt; see the notes after the results.", "values": {"filled_shells": {"Ba 5p": {"electrons_per_atom": 6.0, "centre_eV": -13.72, "lower_mark_eV": -14.5, "upper_mark_eV": -13.1}, "Zn 3d": {"electrons_per_atom": 10.0, "centre_eV": -7.47, "lower_mark_eV": -7.9, "upper_mark_eV": -7.1}, "Al 3p": {"electrons_per_atom": 3.1, "centre_eV": -2.93, "lower_mark_eV": -7.3, "upper_mark_eV": -0.6}}, "states_at_the_fermi_level_per_eV_per_atom": 0.46, "mean_states_per_eV_per_atom_in_ranges_from_the_fermi_level": {"−1.5 to 0 eV": 0.47, "−0.3 to 0 eV": 0.53, "0 to 0.3 eV": 0.41, "0 to 1.5 eV": 0.4}, "shares_at_the_fermi_level_percent": {"Ba 5d": 45, "Al 3p": 16, "Zn 3d": 1, "the rest": 38}, "states_at_the_fermi_level_per_eV_per_atom_of_its_element": {"Ba 5d": 0.95, "Zn 3d": 0.008, "Al 3p": 0.34}}, "structure": {"cell": {"a": 4.328, "b": 11.278, "c": 12.905}, "sites": [["Ba", "2a", 0, 0, 0], ["Ba", "4i", 0, 0, 0.2824], ["Zn", "8l", 0, 0.2941, 0.1164], ["Zn", "8l", 0, 0.3059, 0.3218], ["Al", "2d", 0.5, 0, 0.5], ["Al", "4h", 0, 0.1864, 0.5]], "relaxed_in": "r²SCAN", "starting_structure": "a guess, made by putting other elements into a known structure and scaling its cell"}, "ground_state": {"method": "r²SCAN", "program": "our DFT code", "energy_above_hull_meV_per_atom": 80, "magnetic_order": "none"}, "notes_on_the_results": {"notes": ["Within 1.5 eV of the Fermi level the density of states, per eV and atom and averaged over about 0.1 eV, is highest (0.67) at +1.35 eV. Within 1.5 eV of the Fermi level it is lowest (0.24) at +1.00 eV.", "The remaining notes are on the crystal's structure and ground state.", "The crystal's relaxation moved far from the starting structure."]}, "run_times": {"this_property": ["Our DFT code, r²SCAN single point with density of states, 2 runs (14 atoms, 9×9×9 k-mesh, 16×16×16 k-mesh for the density of states): 1.7 to 2.5 min each on 16 vCPUs (AMD EPYC).", "Of these, the runs added for the analysis of the shells (methods run: r²SCAN) used 39 vCPU-minutes.", "Of these, the runs added for the analysis of the Fermi level (methods run: r²SCAN) used 27 vCPU-minutes.", "A calculation may also rest on runs that weren't added for it."]}}